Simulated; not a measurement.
{"formula": "Tl2MnSnF6", "space_group": "R-3", "property": "Mössbauer parameters", "of": {"nucleus": "119Sn"}, "method": {"name": "r²SCAN", "program": "dft", "known_error": "In our tests its isomer shifts missed 27 measured ones by 0.12 mm/s on average, and its splittings were typically a quarter off, and too large for tin(II)."}, "notes": ["The parameters are for atoms at rest. Velocities are for the γ ray of 23.87 keV. They are calculated without the U, on the structure and in the magnetic order that r²SCAN+U gave. The splitting has the sign of eQVzz, for the excited level's tabulated quadrupole moment Q of −132 mb (Stone, IAEA, INDC(NDS)-0833, 2021).", "The hyperfine field rests on the calculated magnetic order, leaves out its orbital and dipolar parts, and isn't given as a value. At Sb in Pd₂MnSb it was 15% too large (Phys. Rev. C 13, OSTI 7362589).", "The isomer shift is against CaSnO₃ or SnO₂, from the density at the nucleus by a straight line that is fitted to the measured shifts of 27 sites. How well it ranks similar crystals hasn't been tested.", "Spin–orbit coupling is left out, which can move the gradients at and beside Tl and Sn. In our tests it moved some heavy elements' by next to nothing, and Bi's in Bi₂Se₃ by over half.", "The gradients are those of the magnetic state, whose order, uneven filling of the orbitals or slight distortion can give a site a gradient or an asymmetry that the structure's symmetry forbids.", "The remaining notes are on the crystal's structure and ground state.", "In our tests on five chlorides and bromides, the gap in r²SCAN with a U was up to 1.5 eV too narrow. We have tested no fluoride, whose gap may be several eV too narrow.", "With spin–orbit coupling a gap in r²SCAN+U is usually too narrow, so it needn't be nearer the real one than the gap without.", "r²SCAN+U can choose the wrong magnetic order, or give one to a crystal that really has none."], "values": {"sites": {"Sn": {"isomer_shift_mm_per_s": 4.44, "quadrupole_splitting_mm_per_s": -0.26, "Vzz_1e21_V_per_m2": 3.13, "asymmetry": 0.04, "Vzz_axis": "along c", "contact_hyperfine_field_T": null}}}, "structure": {"cell": {"a": 6.375, "c": 14.838}, "sites": [["Tl", "6c", 0, 0, 0.2428], ["Mn", "3a", 0, 0, 0], ["Sn", "3b", 0, 0, 0.5], ["F", "18f", 0.0313, 0.4606, 0.7515]], "relaxed_in": "r²SCAN+U (U = 1.7 eV on Mn)", "starting_structure": "a calculated one from the Alexandria database"}, "ground_state": {"method": "r²SCAN+U", "program": "dft", "energy_above_hull_meV_per_atom": 80, "magnetic_order": "antiferromagnetic"}, "notes_on_the_results": {"notes": ["At Sn the calculation gives a contact hyperfine field of zero.", "By Löwdin's projections, Sn's valence shell holds 1.80 s and 0.98 p electrons, of which the p orbital along the axis of Vzz holds 0.32 electrons, and the two across it 0.33 each on average. These counts move charge from anions to cations, so they compare only between sites with like neighbours, and to about 0.03 electron. In our tests an imbalance of under 0.2 electron followed the gradient poorly. In a few test crystals an s electron was worth about +3.6 mm/s of shift, and a p electron −0.4."]}, "run_times": {"this_property": ["r²SCAN single point, 2 runs (20 atoms, spin-polarised): 13 s (24 k-points) and 33 s (108 k-points) on 16 vCPUs (Intel Xeon).", "r²SCAN single point with electric field gradients (20 atoms, 108 k-points, spin-polarised): 20 s on 16 vCPUs (AMD EPYC).", "r²SCAN single point (20 atoms, 108 k-points, spin-polarised): 90 s on 16 vCPUs (Intel Xeon).", "Together these used 42 vCPU-minutes."]}}